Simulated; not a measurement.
{"formula": "Ag2CdTiS4", "space_group": "I-42m", "property": "Bader charges", "method": {"name": "r²SCAN, with Bader's analysis of the density", "program": "our DFT code", "known_error": "In our tests on over 100 crystals, our DFT code's and VASP's mean charges of an element differed by 0.01 e in the median, and by about 0.3 e at most, in perchlorates, where our DFT code's match a calculation with all the electrons."}, "notes": ["A Bader charge is not an oxidation state: in a salt it's usually smaller, and in an alloy it also counts how the atoms share the space.", "Our own script averages the atoms' charges, and gives any maximum of the density on a bond between two like atoms of a non-metal or metalloid to those atoms.", "The remaining notes are on the crystal's structure and ground state.", "r²SCAN puts Cu's and Ag's filled d levels too high, so such a compound's gap is typically 0.6 to 1.1 eV too narrow, and can close."], "structure": {"cell": {"a": 5.69, "c": 11.516}, "sites": [["Ag", "4d", 0, 0.5, 0.25], ["Cd", "2a", 0, 0, 0], ["Ti", "2b", 0, 0, 0.5], ["S", "8i", 0.2296, 0.2296, 0.3837]], "relaxed_in": "r²SCAN", "starting_structure": "a calculated one from the Alexandria database"}, "values": {"mean_charges_e": {"Ag": 0.46, "Cd": 0.98, "Ti": 1.81, "S": -0.93}, "mean_basin_volumes_Å3": {"Ag": 21.9, "Cd": 20.2, "Ti": 10.6, "S": 27.9}}, "ground_state": {"method": "r²SCAN", "program": "our DFT code", "energy_above_hull_meV_per_atom": 27, "magnetic_order": "none"}, "run_times": {"this_property": ["Our DFT code, r²SCAN single point with Bader charges (8 atoms, 200 k-points): 20 s on 4 vCPUs (Intel Xeon)."]}}